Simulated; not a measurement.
{"formula": "In2Te", "space_group": "Cmcm", "property": "surface energy and work function", "of": {"face": "(0 2 1)", "termination": "In, with In at 0.92 Å and Te at 1.51 Å beneath it as cut"}, "method": {"name": "r²SCAN+rVV10 on a slab", "program": "dft", "known_error": "In our r²SCAN tests, work functions were 0.2 eV too low on average and up to 0.7 (37 faces of 16 crystals), and five elements' mean surface energies within 21% of measurement; compounds' are untested."}, "notes": ["The surface stress is rough: in our test on one face of a metal, it went from 0.8 to 1.9 N/m with the mesh and the thickness.", "The cut breaks 12.7 In–In (3.11 to 3.16 Å) and 5.1 In–Te (3.15 Å) bonds per nm², for the two new faces together.", "The slab is bare and stoichiometric. A learned potential (PET-OMat) chose its cut and starting positions, from which r²SCAN+rVV10 relaxed it, with its middle held. A reconstruction may have been missed, and no other thickness was tried.", "The values leave out spin–orbit coupling."], "caution": "The crystal's structure or ground state is in some doubt; see the notes after the results.", "values": {"surface_energy_J_per_m2": 0.44, "work_function_eV": 4.13, "tensile_surface_stress_averaged_over_directions_N_per_m": 0.0, "outer_atoms_move_out_from_slab_middle_A": {"In": 0.04}}, "structure": {"cell": {"a": 4.346, "b": 13.097, "c": 6.294}, "sites": [["In", "4c", 0, 0.0102, 0.25], ["In", "4c", 0, 0.3408, 0.25], ["Te", "4c", 0, 0.674, 0.25]], "relaxed_in": "r²SCAN+rVV10", "starting_structure": "a calculated one from the Alexandria database", "slab": {"atoms": 18, "thickness_A": 13.6, "surface_cell": {"a": 4.35, "b": 9.34, "gamma": 103.5}}}, "ground_state": {"method": "r²SCAN+rVV10", "program": "dft", "energy_above_hull_meV_per_atom": 41, "magnetic_order": "none"}, "notes_on_the_results": {"notes": ["Another cut of this face gives 0.42 J/m².", "The remaining notes are on the crystal's structure and ground state.", "Another structure of this formula, one from Alexandria in space group P-3m1, lies 17 meV per atom below the crystal."]}, "run_times": {"this_property": ["The learned potential PET-OMat, first guess at the structure, which DFT may not use (6 atoms): 8 s on 4 vCPUs (AMD EPYC).", "The learned potential PET-OMat, screening and relaxations of candidate slabs, 3 runs (at most 112 atoms): from 36 s (1 face) to 2.1 min (14 faces) on 16 vCPUs (Intel Xeon), summing to 3.4 min.", "r²SCAN+rVV10 relaxation in a fixed cell, 4 runs (cell with vacuum): from 20 s to 77 s (both of those: 18 atoms, 36 k-points, 7 steps) on 16 vCPUs, summing to 2.6 min.", "r²SCAN+rVV10 single point, 7 runs: from 8 s (6 atoms, 1,144 k-points) to 62 s (18 atoms, 78 k-points, cell with vacuum) on 16 vCPUs, summing to 3.6 min.", "Together these used 2.6 vCPU-hours.", "These runs were for 4 cuts of its faces together."]}}